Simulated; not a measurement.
{"title": "On α-AlF₃(01-12) with one added AlF₃ unit, Al(C₂H₅)₃ hands one C₂H₅ to one Al atom, and leaves with one of the surface's halogen atoms", "sort": "barrier of a ligand exchange", "process": "A model of a step in thermal atomic layer etching. Materials and reagents are varied systematically, so this pair needn't be a known or workable etch.", "equation": "F* + Al(C₂H₅)₃ → C₂H₅* + AlF(C₂H₅)₂", "notation": "A star marks what is bound to the surface. Each gas is the one written molecule, though some would condense or form dimers, as those of Al and Ga do strongly.", "surface": "α-AlF₃(01-12) with one added AlF₃ unit. The reacting atom is the added Al. It starts with 5 F as neighbours, of which 1 F is terminal. Only paths that hand the ligand to that atom were searched.", "series": [{"series": "On fluorides and fluorinated surfaces, Al(C₂H₅)₃ hands one C₂H₅ to a metal atom, and leaves with one of the surface's halogen atoms", "what_changes": "the surface", "here": "α-AlF₃(01-12) with one added AlF₃ unit"}, {"series": "On surfaces of AlF₃, Al(C₂H₅)₃ hands one C₂H₅ to a metal atom, and leaves with one of the surface's halogen atoms", "what_changes": "the face or the site", "here": "α-AlF₃(01-12) with one added AlF₃ unit"}, {"series": "On α-AlF₃(01-12) with one added AlF₃ unit, AlL₃ hands one L to one Al atom, and leaves with one of the surface's halogen atoms", "what_changes": "the ligand L", "here": "C₂H₅"}], "method": {"slab": "The slab was cut from the crystal, at r²SCAN+rVV10's lattice, as a stoichiometric and nonpolar one whose ending the learned potential PET-MAD chose. Both its sides were relaxed in r²SCAN+rVV10 before its lowest atoms were held. One formula unit was then put on top, in the lowest place that the potential found, as a model of a rough surface. For this record DFT relaxed all but the 56 held atoms of the slab's 196 (Al₄₉F₁₄₇), in a periodic cell of 13.87 by 13.87 Å at 88° (1.92 nm²) that is 30 Å high.", "dft": "Plane-wave PAW DFT, with a cutoff of 570 eV (around which the plane waves fade out), the Γ point alone, Gaussian smearing of 0.02 eV and a dipole correction. Each gas is one molecule in a box, at the same cutoff. Structures were converged on r²SCAN+rVV10's own forces, to 0.03 eV/Å unless a doubt says otherwise, by our optimiser, in which a learned potential only chooses the next point. Each energy is then a single point with a search for lower electronic states, magnetic ones included. The values in HSE06-D3(BJ), rev-vdW-DF2, RPBE and ωB97M-V are such single points on r²SCAN+rVV10's structures, and not those methods' own minima or saddles. RPBE has no dispersion term, so can put a state that dispersion binds, as it does a large adsorbed molecule, far too high.", "search": "Paths were searched with the potential PET-MAD (PET-MAD-S 1.6, learned from r²SCAN without spin), with D3(BJ) added. From 45 choices of reacting atoms it relaxed 328 poses with the bonds half made, tried to climb from 67 of them to saddles, and drove the bonds from 52 other starts, and found 25 paths, repeats included. The choices were of these sorts: Al goes to a terminal F of the same Al atom; Al goes to a bridging F of the same Al atom; Al goes to a bridging F that isn't bonded to that Al atom. One of the lowest paths was then tried in DFT. Each saddle has a negative curvature in DFT, and was followed down on both sides. A lower path, or another reaction altogether, may exist. Any barrier between the gas and the path's start wasn't searched for in DFT. Where a path's products lie above its saddle, it was ranked mostly by their energy in the potential. The potential also searched for deeper bound states, from about 30 starts in which the ligand had already passed. In r²SCAN+rVV10, none had a rise to the products over 0.1 eV above the path's largest.", "zero_point_terms": "They are harmonic, from the vibrations of 20 atoms at and around the reacting bonds, with all the others held. None is given for a value whose free molecule isn't wholly among those atoms.", "warnings": "The optimiser's points go through the program's interface for dynamics, which can warn of a trajectory's energy whenever the search jumps to an unrelated structure. A real change of electronic state at a given structure shows against its single point, and is then listed as a doubt."}, "known_errors": ["This sort missed our check against the temperatures at which chlorosilanes begin to exchange Cl for F on fluoride powders, which tests only an order. Over 14 cases, the path's highest point over the free reagent in r²SCAN+rVV10 put 16 of 22 like pairs (73%) in the measured order, where the mark was 75% and chance gives 50%. No other reagent or sort of surface was tested. Si(CH₃)₄, which doesn't react, lay above SiCl₄ on 5 of the 5 fluorides that have both values, where the mark was 5 of 6. No single step's measured barrier was found.", "A search with twice the effort and another seed led DFT to a highest saddle or a product over 0.1 eV lower in 8 of 28 repeated cases (by up to 1.19 eV), and to another sort of outcome in 3. On bare oxides alone, it found a lower one in 4 of 7. A finer k-mesh changed 14 cases' energies by 0.003 eV on average (0.4% of their mean size), and by at most 0.01.", "Molecules and crystals passed our check of the changes between like cases, against measured or tabulated enthalpies, which include the vibrations that these energies lack. r²SCAN+rVV10's mean errors, with their shares of the enthalpies' mean size, were 0.17 eV (5%) for 19 sublimations of halides, 0.10 eV (9%) for 13 gaseous dimers and adducts, 0.31 eV (33%) for 9 gas reactions that each exchange two to four F for Cl (half of it from InF₃ alone) and 0.33 eV (35%) for 4 reactions that form gaseous acetylacetonates. In the first two groups its values mostly lie above the enthalpies. On r²SCAN+rVV10's structures the four shares were 4, 8, 50 and 52% in HSE06-D3(BJ); 11, 10, 39 and 46% in rev-vdW-DF2; 43, 42, 41 and 53% in RPBE; 4, 5, 35 and 24% in ωB97M-V.", "Energies are electronic ones, extrapolated to no smearing, with no zero-point, thermal or entropy terms and no spin–orbit coupling. They hold for this slab and coverage, and the slab's size wasn't varied for this case."], "doubts": ["Some of these results are doubtful; see the notes after them."], "reacting_bonds": {"site_and_mechanism": "Al goes to a terminal F of the same Al atom", "bonds_to_form": ["C198–Al193", "Al197–F195"], "bonds_to_break": ["Al197–C198"], "bonds_free_to_break_or_stay": ["F195–Al193"]}, "outcome": "Two saddles were found on the path. The step's largest rise is from the path's end to the products apart.", "values": [{"quantity": "barrier", "definition": "The energy of saddle 1 less that of the adsorbed complex. It's the path's largest rise from a minimum to a later saddle. The path itself starts 1.34 eV above the latter, and no barrier between those two was calculated.", "eV": {"r²SCAN+rVV10": 1.77, "HSE06-D3(BJ)": 1.66, "rev-vdW-DF2": 1.55, "RPBE": 0.71, "ωB97M-V": 1.72}, "agreement": "The slab's 4 methods with dispersion span 0.22 eV, or 12% of r²SCAN+rVV10's value.", "zero_point_term_to_add_eV": {"r²SCAN+rVV10": -0.04}}, {"quantity": "saddle's energy from the gas", "definition": "The energy of saddle 1 less that of the reactants apart. It's negative where the saddle lies below the gas's level.", "eV": {"r²SCAN+rVV10": -0.49, "HSE06-D3(BJ)": -0.43, "rev-vdW-DF2": -0.29, "RPBE": 0.47, "ωB97M-V": -0.45}, "agreement": "The slab's 4 methods with dispersion agree on the sign, and span 0.20 eV, or 41% of r²SCAN+rVV10's value. RPBE, without dispersion, has the opposite sign to r²SCAN+rVV10."}, {"quantity": "reverse barrier", "definition": "The energy of saddle 1 less that of the path's end. It's the largest such rise on the way back from the path's end.", "eV": {"r²SCAN+rVV10": 2.74, "HSE06-D3(BJ)": 2.7, "rev-vdW-DF2": 2.6, "RPBE": 2.22, "ωB97M-V": 2.75}, "agreement": "The slab's 4 methods with dispersion span 0.15 eV, or 5% of r²SCAN+rVV10's value.", "zero_point_term_to_add_eV": {"r²SCAN+rVV10": -0.02}}, {"quantity": "largest rise", "definition": "Each method's own largest rise from one state to a later one, between the reactants and the products, among the states that it calculated. In r²SCAN+rVV10 it's from the path's end to the products apart.", "eV": {"r²SCAN+rVV10": 2.92, "HSE06-D3(BJ)": 2.78, "rev-vdW-DF2": 2.51, "RPBE": 1.38, "ωB97M-V": 2.85}, "agreement": "The slab's 4 methods with dispersion span 0.41 eV, or 14% of r²SCAN+rVV10's value."}, {"quantity": "adsorption energy", "definition": "The energy of the adsorbed complex less that of the reactants apart. It's negative where the gas binds. That state is a chemically bound adduct, with Al197–F179 formed. Only places near the reacting sites were searched.", "eV": {"r²SCAN+rVV10": -2.26, "HSE06-D3(BJ)": -2.09, "rev-vdW-DF2": -1.84, "RPBE": -0.23, "ωB97M-V": -2.17}, "agreement": "The slab's 4 methods with dispersion agree on the sign, and span 0.42 eV, or 19% of r²SCAN+rVV10's value. RPBE, without dispersion, has the same sign as r²SCAN+rVV10."}, {"quantity": "reaction energy", "definition": "The energy of the products apart less that of the reactants apart. It's negative where the step releases energy. The surface after was relaxed from this path's end, and may not be in its lowest form.", "eV": {"r²SCAN+rVV10": -0.31, "HSE06-D3(BJ)": -0.34, "rev-vdW-DF2": -0.38, "RPBE": -0.36, "ωB97M-V": -0.35}, "agreement": "The slab's 4 methods with dispersion agree on the sign, and span 0.07 eV, or 23% of r²SCAN+rVV10's value. RPBE, without dispersion, has the same sign as r²SCAN+rVV10."}, {"quantity": "reaction energy before anything leaves", "definition": "The energy of the path's end less that of the reactants apart.", "eV": {"r²SCAN+rVV10": -3.23, "HSE06-D3(BJ)": -3.13, "rev-vdW-DF2": -2.89, "RPBE": -1.74, "ωB97M-V": -3.2}, "agreement": "The slab's 4 methods with dispersion agree on the sign, and span 0.34 eV, or 11% of r²SCAN+rVV10's value. RPBE, without dispersion, has the same sign as r²SCAN+rVV10."}, {"quantity": "desorption energy of what leaves", "definition": "The energy of the products apart less that of the path's end. It includes the surface's relaxation afterwards, and no barrier to it was searched for.", "eV": {"r²SCAN+rVV10": 2.92, "HSE06-D3(BJ)": 2.78, "rev-vdW-DF2": 2.51, "RPBE": 1.38, "ωB97M-V": 2.85}, "agreement": "The slab's 4 methods with dispersion agree on the sign, and span 0.41 eV, or 14% of r²SCAN+rVV10's value. RPBE, without dispersion, has the same sign as r²SCAN+rVV10."}], "rate_constants": {"about": "log₁₀ of rates in s⁻¹ over one saddle at one site, by harmonic transition-state theory. Each takes its method's energies, and r²SCAN+rVV10's quantum vibrations of the atoms that the zero-point terms cover, with those under 50 cm⁻¹ raised to that. The spread is that of the methods with dispersion. It isn't the whole error, since tunnelling, other paths, anharmonic motion and the other atoms' entropy are left out. None is given where a barrier is too low for the theory, or from a molecule that the method binds by under 3kT. They haven't been checked against measurements, and aren't rates of growth or etching.", "tables": [{"of": "From the adsorbed complex over saddle 1. The molecule can desorb instead, so this doesn't rank gases by how readily they react. The products lie above this saddle, so the whole step can be far slower.", "rates": [{"celsius": 150, "log10_per_second": {"r²SCAN+rVV10": -7.8, "HSE06-D3(BJ)": -6.5, "rev-vdW-DF2": -5.2, "RPBE": 4.8, "ωB97M-V": -7.2}, "spread_in_decades": 2.6}, {"celsius": 250, "log10_per_second": {"r²SCAN+rVV10": -3.8, "HSE06-D3(BJ)": -2.8, "rev-vdW-DF2": -1.7, "RPBE": 6.4, "ωB97M-V": -3.3}, "spread_in_decades": 2.1}, {"celsius": 350, "log10_per_second": {"r²SCAN+rVV10": -1.1, "HSE06-D3(BJ)": -0.2, "rev-vdW-DF2": 0.7, "RPBE": 7.5, "ωB97M-V": -0.7}, "spread_in_decades": 1.8}]}, {"of": "Backwards from the path's end over saddle 1. The molecule can desorb instead, so this doesn't rank gases by how readily they react.", "rates": [{"celsius": 150, "log10_per_second": {"r²SCAN+rVV10": -19.9, "HSE06-D3(BJ)": -19.4, "rev-vdW-DF2": -18.2, "RPBE": -13.7, "ωB97M-V": -20.1}, "spread_in_decades": 1.9}, {"celsius": 250, "log10_per_second": {"r²SCAN+rVV10": -13.7, "HSE06-D3(BJ)": -13.3, "rev-vdW-DF2": -12.3, "RPBE": -8.7, "ωB97M-V": -13.8}, "spread_in_decades": 1.5}, {"celsius": 350, "log10_per_second": {"r²SCAN+rVV10": -9.5, "HSE06-D3(BJ)": -9.1, "rev-vdW-DF2": -8.3, "RPBE": -5.3, "ωB97M-V": -9.6}, "spread_in_decades": 1.3}]}]}, "notes": ["Where two minima follow each other on the path, the saddle between them wasn't located. They can differ in conformation or in bonding.", "The bond Al197–F195 is already made at the path's start, so the reagent is chemically bound there, and any barrier to that bond's forming is unknown."], "states": {"about": "All of these are r²SCAN+rVV10's, unless a key names another method. An atom's number is its place in the cell, and a bonded neighbour is any atom within about 1.3 times the sum of the covalent radii, which at a saddle can be a mere contact. Energies count from the surface before the step, with any arriving gas far away. An imaginary wavenumber is from DFT's curvature along a direction that the optimiser's model gave, so its size is a lower limit. Stiff vibrations are the harmonic ones above 1300 cm⁻¹, of the atoms around the reacting bonds alone. A slab's gap and edges are those of the whole thin slab at its k-points, surface states and underside included, so they aren't the material's own. Where a molecule has no bound empty level, its LUMO is a state of its box. The dipole is the whole cell's, and is positive where its positive end is on top.", "in_order": [{"state": "the surface before the step", "is": "a minimum", "lengths_Å": {"F195–Al193": 1.63}, "bonded_neighbours_Å": {"Al193": "F195 1.63, F181 1.83, F196 1.84, F194 1.84, F183 1.85", "F195": "Al193 1.63"}, "bader_charges_e": {"Al193": 2.64, "F195": -0.86}, "gap_eV": {"r²SCAN+rVV10": 6.67, "HSE06-D3(BJ)": 8.11}, "band_edges_from_the_vacuum_eV": {"r²SCAN+rVV10": {"highest_filled": -9.94, "lowest_empty": -3.27}, "HSE06-D3(BJ)": {"highest_filled": -11.13, "lowest_empty": -3.02}}, "dipole_e_Å": 0.18}, {"state": "the arriving gas", "is": "a molecule of AlC₆H₁₅", "lengths_Å": {"Al197–C198": 1.96}, "bonded_neighbours_Å": {"Al197": "C212 1.96, C198 1.96, C205 1.96", "C198": "H201 1.10, H200 1.10, C199 1.53, Al197 1.96"}, "bader_charges_e": {"Al197": 2.32, "C198": -0.7}, "homo_lumo_gap_eV": {"r²SCAN+rVV10": 5.06, "HSE06-D3(BJ)": 5.73}}, {"state": "the adsorbed complex", "is": "a minimum off the path, the lowest that was found with the gas whole, which may lie at another site", "energy_eV": -2.26, "lengths_Å": {"Al197–C198": 2.26, "Al197–F179": 1.83, "C198–Al17": 2.04}, "bonded_neighbours_Å": {"Al17": "F106 1.79, F105 1.82, F152 1.86, F138 1.87, F107 1.88, C198 2.04", "F179": "Al30 1.78, Al197 1.83", "Al197": "F179 1.83, C212 1.95, C205 1.96, C198 2.26, H200 2.00, H201 2.03", "C198": "H200 1.10, H201 1.11, C199 1.53, Al17 2.04, Al197 2.26"}, "bader_charges_e": {"Al17": 2.61, "F179": -0.91, "Al197": 2.4, "C198": -0.72, "sum over the atoms from the gas": 0.18}, "gap_eV": {"r²SCAN+rVV10": 4.3, "HSE06-D3(BJ)": 5.17}, "dipole_e_Å": 1.07, "other_bonds_since_the_reactants": "Al17–C198, F179–Al197, Al197–H200 and Al197–H201 formed"}, {"state": "the path's start", "is": "a minimum", "energy_eV": -0.92, "lengths_Å": {"C198–Al193": 3.86, "Al197–F195": 2.16, "Al197–C198": 2.02, "F195–Al193": 1.67}}, {"state": "saddle 1", "is": "a saddle", "energy_eV": -0.49, "lengths_Å": {"C198–Al193": 2.73, "Al197–F195": 1.9, "Al197–C198": 2.03, "F195–Al193": 1.72}, "angles_deg": {"Al197–C198–Al193": 75, "F195–Al193–C198": 78, "C198–Al197–F195": 96, "Al193–F195–Al197": 109}, "imaginary_wavenumber_per_cm": 112, "bonded_neighbours_Å": {"Al193": "F195 1.72, F181 1.82, F196 1.84, F194 1.89, F183 1.91", "F195": "Al193 1.72, Al197 1.90", "Al197": "F195 1.90, C205 1.96, C212 1.96, C198 2.03", "C198": "H201 1.09, H200 1.11, C199 1.54, Al197 2.03"}, "bader_charges_e": {"Al193": 2.63, "F195": -0.93, "Al197": 2.4, "C198": -0.74}, "gap_eV": {"r²SCAN+rVV10": 2.96, "HSE06-D3(BJ)": 3.84}, "dipole_e_Å": 0.43}, {"state": "intermediate 1", "is": "a minimum", "energy_eV": -0.7, "lengths_Å": {"C198–Al193": 2.1, "Al197–F195": 1.78, "Al197–C198": 2.26, "F195–Al193": 1.87}, "other_bonds_since_the_reactants": "Al197–H200 formed"}, {"state": "intermediate 2", "is": "a minimum", "energy_eV": -0.7, "lengths_Å": {"C198–Al193": 2.07, "Al197–F195": 1.77, "Al197–C198": 2.3, "F195–Al193": 1.9}, "other_bonds_since_the_reactants": "Al197–H200 formed"}, {"state": "saddle 2", "is": "a saddle", "energy_eV": -0.64, "lengths_Å": {"C198–Al193": 1.97, "Al197–F195": 1.7, "Al197–C198": 2.69, "F195–Al193": 2.31}, "angles_deg": {"Al197–C198–Al193": 88, "F195–Al193–C198": 80, "C198–Al197–F195": 74, "Al193–F195–Al197": 108}, "imaginary_wavenumber_per_cm": 37, "bonded_neighbours_Å": {"Al193": "F194 1.86, F183 1.86, F181 1.91, F196 1.96, F195 2.31, C198 1.97", "F195": "Al197 1.70, Al193 2.31", "Al197": "F195 1.70, C205 1.95, C212 1.95", "C198": "H201 1.10, H200 1.11, C199 1.54, Al193 1.97"}, "bader_charges_e": {"Al193": 2.57, "F195": -0.91, "Al197": 2.4, "C198": -0.66}, "gap_eV": {"r²SCAN+rVV10": 3.99, "HSE06-D3(BJ)": 4.88}, "dipole_e_Å": 1.14}, {"state": "the path's end", "is": "a minimum", "energy_eV": -3.23, "lengths_Å": {"C198–Al193": 1.92, "Al197–F195": 1.82, "Al197–C198": 5.62, "F195–Al193": 5.33}, "bonded_neighbours_Å": {"Al193": "F181 1.86, F196 1.88, F183 1.89, F194 1.90, C198 1.92", "F195": "Al16 1.81, Al197 1.82", "Al197": "F195 1.82, F178 1.83, C212 1.94, C205 1.95", "C198": "H200 1.09, H201 1.10, C199 1.54, Al193 1.92"}, "bader_charges_e": {"Al193": 2.55, "F195": -0.91, "Al197": 2.45, "C198": -0.71}, "gap_eV": {"r²SCAN+rVV10": 3.74, "HSE06-D3(BJ)": 4.63}, "dipole_e_Å": 0.92, "other_bonds_since_the_reactants": "Al16–F195 and F178–Al197 formed"}, {"state": "the surface after the step", "is": "a minimum", "lengths_Å": {"C198–Al193": 1.92}, "bonded_neighbours_Å": {"Al193": "F181 1.86, F196 1.88, F194 1.88, F183 1.89, C198 1.92", "C198": "H201 1.10, H200 1.10, C199 1.54, Al193 1.92"}, "bader_charges_e": {"Al193": 2.54, "C198": -0.71}, "gap_eV": {"r²SCAN+rVV10": 4.58, "HSE06-D3(BJ)": 5.54}, "band_edges_from_the_vacuum_eV": {"r²SCAN+rVV10": {"highest_filled": -7.42, "lowest_empty": -2.84}, "HSE06-D3(BJ)": {"highest_filled": -8.12, "lowest_empty": -2.58}}, "dipole_e_Å": 0.64}, {"state": "the leaving gas", "is": "a molecule of AlC₄H₁₀F", "lengths_Å": {"Al197–F195": 1.66}, "stiff_vibrations_per_cm": [1430, 1433, 2991, 2996, 3014, 3028], "bonded_neighbours_Å": {"F195": "Al197 1.66", "Al197": "F195 1.66, C205 1.95, C212 1.95"}, "bader_charges_e": {"F195": -0.89, "Al197": 2.39}, "homo_lumo_gap_eV": {"r²SCAN+rVV10": 5.49, "HSE06-D3(BJ)": 6.04}}]}, "structures": {"about": "Positions in Å of the reacting groups and the atoms that hold them, with the vacuum along +z. The minima and saddles are r²SCAN+rVV10's. The slab is periodic in its plane, so two bonded atoms may be printed a cell apart.", "the path's start": "Al16 -2.95 3.88 14.64; F178 -3.31 0.88 16.51; F181 3.51 0.82 16.29; F183 1.09 3.34 16.62; Al193 2.37 2.06 16.90; F194 1.10 0.82 16.42; F195 2.76 1.88 18.52; F196 3.63 3.26 16.39; Al197 4.59 1.11 19.36; C198 6.02 1.42 17.97; C199 6.85 0.21 17.59; H200 6.68 2.22 18.35; H201 5.56 1.86 17.08; H202 6.28 -0.67 17.30; H203 7.54 -0.10 18.38; H204 7.59 0.41 16.74; C205 3.96 -0.75 19.61; C206 3.54 -1.58 18.39; H207 3.14 -0.74 20.34; H208 4.78 -1.28 20.12; H209 3.27 -2.60 18.65; H210 4.34 -1.64 17.65; H211 2.66 -1.15 17.89; C212 4.62 2.43 20.81; C213 4.61 3.88 20.29; H214 5.52 2.28 21.41; H215 3.78 2.28 21.50; H216 5.42 4.07 19.58; H217 4.71 4.62 21.09; H218 3.67 4.11 19.77", "saddle 1": "Al16 -2.94 3.88 14.64; F178 -3.37 0.88 16.48; F181 3.48 0.82 16.36; F183 1.09 3.36 16.55; Al193 2.36 2.04 17.09; F194 1.10 0.81 16.40; F195 1.58 2.05 18.62; F196 3.55 3.26 16.39; Al197 2.91 2.24 19.97; C198 4.48 1.75 18.78; C199 4.99 0.30 18.88; H200 5.06 2.35 19.51; H201 4.85 2.21 17.86; H202 4.47 -0.37 18.19; H203 4.84 -0.11 19.88; H204 6.06 0.22 18.66; C205 2.47 0.83 21.26; C206 1.83 -0.41 20.61; H207 1.80 1.23 22.02; H208 3.37 0.54 21.81; H209 1.63 -1.20 21.34; H210 2.48 -0.85 19.85; H211 0.89 -0.17 20.13; C212 2.85 4.17 20.33; C213 3.11 5.07 19.11; H214 3.60 4.40 21.11; H215 1.89 4.43 20.79; H216 4.07 4.85 18.64; H217 3.11 6.13 19.36; H218 2.33 4.93 18.35", "saddle 2": "Al16 -2.93 3.87 14.63; F178 -3.36 0.88 16.48; F181 3.49 0.83 16.37; F183 1.10 3.39 16.53; Al193 2.23 2.04 17.14; F194 1.08 0.77 16.42; F195 0.34 2.10 18.48; F196 3.57 3.25 16.38; Al197 0.76 2.84 19.95; C198 3.06 1.89 18.92; C199 2.98 0.47 19.49; H200 2.81 2.64 19.70; H201 4.11 2.16 18.75; H202 3.43 -0.24 18.79; H203 1.96 0.14 19.66; H204 3.52 0.37 20.44; C205 0.42 1.74 21.53; C206 -0.56 0.57 21.31; H207 0.04 2.40 22.32; H208 1.37 1.36 21.92; H209 -0.70 -0.01 22.22; H210 -0.20 -0.11 20.54; H211 -1.54 0.93 20.99; C212 1.02 4.77 19.99; C213 1.46 5.53 18.73; H214 1.75 4.95 20.79; H215 0.09 5.21 20.37; H216 2.38 5.13 18.30; H217 1.65 6.59 18.94; H218 0.70 5.48 17.95", "the path's end": "Al16 -2.93 3.85 14.84; F178 -3.29 0.79 16.53; F181 3.51 0.85 16.36; F183 1.05 3.41 16.55; Al193 2.32 2.10 17.05; F194 1.08 0.81 16.39; F195 -2.83 3.42 16.59; F196 3.63 3.28 16.41; Al197 -3.11 2.10 17.81; C198 2.39 1.97 18.96; C199 2.93 0.62 19.46; H200 1.39 2.14 19.37; H201 3.00 2.79 19.36; H202 3.97 0.46 19.15; H203 2.35 -0.22 19.09; H204 2.92 0.56 20.55; C205 -1.39 1.75 18.65; C206 -1.13 0.27 18.95; H207 -1.31 2.34 19.57; H208 -0.60 2.14 18.00; H209 -0.16 0.11 19.44; H210 -1.12 -0.34 18.05; H211 -1.89 -0.15 19.61; C212 -4.86 2.31 18.62; C213 -5.01 3.61 19.43; H214 -5.06 1.45 19.26; H215 -5.64 2.29 17.85; H216 -4.28 3.66 20.24; H217 -6.00 3.70 19.88; H218 -4.86 4.49 18.80"}, "notes_on_the_results": {"doubts": ["The path's start lies 1.34 eV above the adsorbed complex. No path up to it was converged, so a higher saddle may lie there.", "The barrier counts from a state in which one of the gas's ligands is also bonded to another metal atom than the reacting one, and so includes its release from there.", "In the adsorbed complex, from which the barrier counts, the gas is bonded to Al17 and F179 and not to the reacting site. In r²SCAN+rVV10 1.34 eV of that value is its move from there to the path's start."]}, "run_times": ["search for a molecule's low forms with the learned potential OrbMol-v2, 2 runs (16 to 22 atoms): 86 to 101 s each on 8 vCPUs (AMD EPYC).", "search for the step's paths with the learned potential PET-MAD and D3(BJ) (218 atoms): 30,293 s on 16 vCPUs (AMD EPYC).", "r²SCAN+rVV10 relaxation, with the learned potential PET-MAD choosing the steps, 10 runs (196 to 218 atoms): 91 to 789 s each on 16 vCPUs (AMD EPYC, Intel Xeon).", "r²SCAN+rVV10 single point, with a search for lower electronic states, 16 runs (196 to 218 atoms): 101 to 427 s each on 16 vCPUs (AMD EPYC, AMD EPYC 9755, Intel Xeon).", "r²SCAN+rVV10 relaxation of a molecule in the DFT code, with the learned potential PET-MAD choosing the steps, 3 runs (16 to 22 atoms): 40 to 105 s each on 8 vCPUs (AMD EPYC, Intel Xeon).", "r²SCAN+rVV10 single point of a molecule in the DFT code, with a search for lower electronic states, 5 runs (16 to 22 atoms): 48 to 114 s each on 8 vCPUs (AMD EPYC, Intel Xeon).", "r²SCAN+rVV10 search for saddles and their ends in the DFT code, with the learned potential PET-MAD choosing the steps (218 atoms): 4,288 s on 16 vCPUs (AMD EPYC).", "rev-vdW-DF2 single point of a molecule in the DFT code, with a search for lower electronic states, 4 runs (16 to 22 atoms): 55 to 99 s each on 8 vCPUs (AMD EPYC, Intel Xeon).", "RPBE single point of a molecule in the DFT code, with a search for lower electronic states, 4 runs (16 to 22 atoms): 22 to 29 s each on 8 vCPUs (AMD EPYC, Intel Xeon).", "HSE06-D3(BJ) single point of a molecule in the DFT code, with a search for lower electronic states (22 atoms): 39 s on 16 vCPUs (AMD EPYC).", "ωB97M-V single point of a molecule in the DFT code, with a search for lower electronic states (22 atoms): 91 s on 16 vCPUs (AMD EPYC).", "HSE06-D3(BJ) single point of a molecule in the DFT code, with a search for lower electronic states (16 atoms): 125 s on 8 vCPUs (Intel Xeon).", "ωB97M-V single point of a molecule in the DFT code, with a search for lower electronic states (16 atoms): 188 s on 8 vCPUs (Intel Xeon).", "rev-vdW-DF2 single point, with a search for lower electronic states, 3 runs (196 to 202 atoms): 75 to 117 s each on 16 vCPUs (AMD EPYC).", "RPBE single point, with a search for lower electronic states, 3 runs (196 to 202 atoms): 67 to 93 s each on 16 vCPUs (AMD EPYC, Intel Xeon).", "HSE06-D3(BJ) single point, with a search for lower electronic states, 3 runs (196 to 202 atoms): 17 to 20 s each on one H200.", "ωB97M-V single point, with a search for lower electronic states (196 atoms): 44 s on one H100.", "rev-vdW-DF2 single points on 5 structures in the DFT code, with a search for lower electronic states (218 atoms): 667 s on 16 vCPUs (AMD EPYC).", "RPBE single points on 5 structures in the DFT code, with a search for lower electronic states (218 atoms): 454 s on 16 vCPUs (AMD EPYC).", "HSE06-D3(BJ) single points on 5 structures in the DFT code, with a search for lower electronic states (218 atoms): 110 s on one H100.", "ωB97M-V single points on 5 structures in the DFT code, with a search for lower electronic states (218 atoms): 261 s on one H100.", "r²SCAN+rVV10 force constants by finite differences in the DFT code, 6 runs (196 to 218 atoms): 732 to 3,035 s each on 16 vCPUs (AMD EPYC, Intel Xeon).", "r²SCAN+rVV10 force constants by finite differences in the DFT code, 2 runs (16 to 22 atoms): 828 to 1,228 s each on 8 vCPUs (Intel Xeon).", "search for bound states with the learned potential PET-MAD and D3(BJ) (218 atoms): 820 s on 16 vCPUs (AMD EPYC).", "ωB97M-V single point, with a search for lower electronic states, 2 runs (196 to 202 atoms): 52 to 53 s each on one H200.", "search for low forms with the learned potential PET-MAD and D3(BJ) (202 atoms): 1,867 s on 16 vCPUs (Intel Xeon).", "r²SCAN+rVV10 relaxation of a molecule in the DFT code, with the learned potential OrbMol-v2 choosing the steps, 2 runs (16 to 22 atoms): 45 to 56 s each on 16 vCPUs (AMD EPYC).", "HSE06-D3(BJ) single point of a molecule in the DFT code, with a search for lower electronic states, 2 runs (16 to 22 atoms): 11 to 19 s each on one H200.", "ωB97M-V single point of a molecule in the DFT code, with a search for lower electronic states, 2 runs (16 to 22 atoms): 24 to 29 s each on one H200."]}